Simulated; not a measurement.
{"formula": "Pd3PtS4", "space_group": "P4_2/m", "property": "surface energy and band edges", "of": {"face": "(1 0 1)", "termination": "Pd, with 2 S at 0.22 Å beneath it as cut"}, "method": {"name": "r²SCAN on a slab, with HSE06 for the band edges that are marked so", "program": "dft", "known_error": "In our tests on ten faces, ionisation energies were on average 0.4 eV off in HSE06 and 0.8 in r²SCAN, and up to 1.1 and 1.7 too low (MgO), and seven faces' affinities 0.3 and 0.4 eV off on average, and up to 0.9 and 1.2; the surface energy is untested."}, "notes": ["The slab is bare and stoichiometric. A learned potential (PET-OMat) chose its cut and starting positions, from which r²SCAN relaxed it, with its middle held. A reconstruction may have been missed.", "The remaining notes are on the crystal's structure and ground state.", "The ground state's two gaps alone don't show whether spin–orbit coupling has inverted the bands.", "With spin–orbit coupling a gap in r²SCAN is usually too narrow, unless the bands are inverted, so it needn't be nearer the real one than the gap without."], "caution": "Some of these results are doubtful; see the notes after them.", "values": {"surface_energy_J_per_m2": 1.01, "ionisation_energy_eV": 5.56, "electron_affinity_eV": 5.38, "ionisation_energy_hse06_eV": 5.96, "electron_affinity_hse06_eV": 5.09, "gap_at_face_eV": 0.18, "tensile_surface_stress_averaged_over_directions_N_per_m": 0.2, "outer_atoms_move_out_from_slab_middle_A": {"Pd": -0.28}}, "structure": {"cell": {"a": 6.455, "c": 6.647}, "sites": [["Pd", "2c", 0, 0.5, 0], ["Pd", "4j", 0.47, 0.2549, 0], ["Pt", "2e", 0, 0, 0.25], ["S", "8k", 0.1925, 0.3057, 0.2285]], "relaxed_in": "r²SCAN", "starting_structure": "a calculated one, made by putting other elements into a structure from the Materials Project or the Crystallography Open Database and relaxing it with the learned potential PET-OMat", "slab": {"atoms": 80, "thickness_A": 23.2, "surface_cell": {"a": 6.46, "b": 9.27, "gamma": 90.0}}}, "ground_state": {"method": "r²SCAN", "program": "dft", "energy_above_hull_meV_per_atom": 4, "magnetic_order": "none"}, "notes_on_the_results": {"notes": ["The cut breaks 6.7 Pd–S (2.35 Å) and 3.3 Pt–S (2.34 Å) bonds per nm², besides 6.7 Pd–S (3.33 Å) contacts, for the two new faces together.", "The values leave out spin–orbit coupling, which takes the crystal's gap from 0.18 to 0.07 eV, and can move both band edges. If it inverts the bands, the real face may have states that cross the gap.", "The remaining notes are on the crystal's structure and ground state.", "In r²SCAN, a gap as narrow as this crystal's is often half the real one, or less."]}, "run_times": {"this_property": ["The learned potential PET-OMat, first guess at the structure, which DFT may not use (16 atoms): 12 s on 4 vCPUs (AMD EPYC).", "The learned potential PET-OMat, screening and relaxations of candidate slabs, 4 runs: from 2.1 min (at most 128 atoms, 1 face) to 11 min (at most 128 atoms, 13 faces) on 16 vCPUs (AMD EPYC), summing to 18 min.", "r²SCAN relaxation in a fixed cell, 7 runs (cell with vacuum): from 42 s (64 atoms, 9 k-points, 7 steps) to 2.0 min (96 atoms, 16 k-points, 6 steps) on 16 vCPUs (AMD EPYC), summing to 8.2 min.", "r²SCAN single point, 15 runs: from 16 s (32 atoms, 90 k-points) to 3.5 min (96 atoms, 45 k-points, cell with vacuum) on 16 vCPUs (AMD EPYC), summing to 16 min.", "r²SCAN single point (16 atoms, 160 k-points): 24 s on 4 vCPUs (AMD EPYC).", "r²SCAN single point with band energies, 2 runs (cell with vacuum): 2.2 min (80 atoms, 20 k-points, bands at 17 k-points) and 2.9 min (96 atoms, 12 k-points, bands at 14 k-points) on 16 vCPUs (AMD EPYC).", "r²SCAN single point with band energies, 2 runs (16 atoms, bands at 1 k-point): 10 s (54 k-points) and 13 s (5×5×5 k-mesh) on 4 vCPUs (AMD EPYC).", "HSE06 single point with band energies (16 atoms, 54 k-points, bands at 4 k-points): 31 s on 16 vCPUs (AMD EPYC).", "HSE06 single point (16 atoms, 54 k-points): 54 s on 16 vCPUs (AMD EPYC).", "HSE06 single point with band energies (16 atoms, 54 k-points, bands at 3 k-points): 42 s on 16 vCPUs (AMD EPYC).", "HSE06 single point, 3 runs (cell with vacuum): from 2.0 min (48 atoms, 6 k-points) to 5.3 min (64 atoms, 9 k-points) on 16 vCPUs (AMD EPYC), summing to 10 min.", "Together these used 16 vCPU-hours.", "These runs were for 4 cuts of its faces together."]}}